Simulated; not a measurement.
{"formula": "LuY3O6", "space_group": "C2", "property": "point defect", "of": {"defect": "O vacancy", "site": ["O", "4c", 0.1417, 0.3798, 0.2587]}, "method": {"name": "HSE06 supercell at one k-point, with the atoms held where r²SCAN left them after a search in PBEsol, and corrected for its size", "program": "VASP 6.6.1, with our DFT code for the band gap and the permittivities, and pydefect 0.10.1 for the correction", "known_error": "Seven anion vacancies' levels were 0.5 eV from measured ones on average."}, "notes": ["Charges from +2 to −2 were calculated, in a supercell of 80 atoms whose images lie 10.5 Å apart. There, at one mean-value k-point, away from Γ, VASP relaxed twelve defect structures with PBEsol, and then, with r²SCAN, the best at each charge that the defect held. A relaxation stops, often at its first step in the second functional, once it is predicted to gain under 4 meV more in the first or 8 meV in the second, and that gain is counted. One that runs out of steps may have up to 50 meV left. The size correction (after Kumagai and Oba) uses a static permittivity of 12.7 to 12.9 by axis. Of three sites it is on the one that is lowest at a charge of +2, by 0.12 and 0.19 eV in PBEsol. Its other charges were started only there, and on another site its levels may differ. Of the twelve sites that O has, only three were calculated.", "The remaining notes are on the crystal's structure and ground state.", "The gap in r²SCAN is typically 20 to 30% too narrow, by our tests."], "caution": "Some of these results are doubtful; see the notes after them.", "structure": {"cell": {"a": 14.913, "b": 10.548, "c": 10.543, "beta": 134.99}, "sites": [["Lu", "2a", 0, 0, 0], ["Lu", "2a", 0, 0.498, 0], ["Lu", "4c", 0.249, 0.2819, 0.2166], ["Y", "2b", 0, 0.0636, 0.5], ["Y", "2b", 0, 0.5656, 0.5], ["Y", "4c", 0.0009, 0.2808, 0.2478], ["Y", "4c", 0.0005, 0.7827, 0.7504], ["Y", "4c", 0.2174, 0.5319, 0.4671], ["Y", "4c", 0.2187, 0.0319, 0.969], ["Y", "4c", 0.249, 0.7819, 0.2809], ["O", "4c", 0.0959, 0.6501, 0.2038], ["O", "4c", 0.0981, 0.4119, 0.4879], ["O", "4c", 0.0995, 0.1517, 0.995], ["O", "4c", 0.1017, 0.9104, 0.7087], ["O", "4c", 0.128, 0.9249, 0.2778], ["O", "4c", 0.1285, 0.423, 0.9793], ["O", "4c", 0.1301, 0.1409, 0.4787], ["O", "4c", 0.1305, 0.6427, 0.7814], ["O", "4c", 0.1395, 0.8818, 0.0202], ["O", "4c", 0.1409, 0.1842, 0.7626], ["O", "4c", 0.1417, 0.3798, 0.2587], ["O", "4c", 0.1432, 0.6863, 0.5239]], "relaxed_in": "r²SCAN", "starting_structure": "a guess, made by putting other elements into another crystal's structure, and relaxing or resizing it with learned potentials"}, "values": {"host_band_gap_eV": 5.59, "stable_charges": [2, 1, 0, -1], "transition_levels": [{"charges": "+2/+1", "above_valence_band_eV": 3.0, "below_conduction_band_eV": 2.59}, {"charges": "+1/0", "above_valence_band_eV": 4.07, "below_conduction_band_eV": 1.52}, {"charges": "0/-1", "above_valence_band_eV": 5.42, "below_conduction_band_eV": 0.18}]}, "ground_state": {"method": "r²SCAN", "program": "our DFT code", "energy_above_hull_meV_per_atom": 2, "magnetic_order": "none"}, "notes_on_the_results": {"notes": ["VASP then ran HSE06 on five of the defect's structures and on the perfect cell, with the atoms held. Those are the states that were stable in r²SCAN or might become so, and the hybrid hasn't tested any other charge. The valence-band top is the perfect cell's highest level, moved by r²SCAN's step from its k-point to the true top, and the gap of 5.6 eV is HSE06's by our DFT code.", "As the Fermi level rises through the gap, the defect's charge goes from +2 to +1, then 0, then −1. (+2/+1) lies 3.00 eV above the valence-band top and 2.59 eV below the conduction-band bottom. (+1/0) lies 4.07 eV above the valence-band top and 1.52 eV below the conduction-band bottom. (0/−1) lies 5.42 eV above the valence-band top and 0.18 eV below the conduction-band bottom.", "Counting from the valence-band top, the study from r²SCAN's energies, in the same gap, has (+2/+1) at 3.00 eV; (+1/0) at 4.12 eV; (0/−1) at 5.33 eV.", "At a charge of +2, its 2 nearest Lu (at first 2.20 to 2.30 Å away) move about 0.2 Å outwards, and its 2 nearest Y (at first 2.27 Å away) move about 0.25 Å outwards. At a charge of +1, with one unpaired electron and 62% of the atoms' spin on two Y and one Lu, its 2 nearest Lu (at first 2.20 to 2.30 Å away) move about 0.1 Å outwards, and its 2 nearest Y (at first 2.27 Å away) move about 0.1 Å outwards. At a charge of 0, its 2 nearest Lu (at first 2.20 to 2.30 Å away) move by under 0.05 Å on average, and its 2 nearest Y (at first 2.27 Å away) move about 0.05 Å outwards. At a charge of −1, with one unpaired electron and 58% of the atoms' spin on one Lu and three Y, its 2 nearest Lu (at first 2.20 to 2.30 Å away) move by under 0.05 Å on average, and its 2 nearest Y (at first 2.27 Å away) move about 0.05 Å outwards.", "In the study in r²SCAN, the last electron at a charge of −1 is bound hardly more deeply, if at all, than one that traps itself in the perfect crystal, which gains perhaps 0.42 eV with its self-interaction avoided. So it may belong or pass to the host, and that charge may not be stable. HSE06 often makes so wide a gap too narrow, by a few tenths of an eV or, in the widest, by over 2 eV, so levels may lie further from one edge or both than is given, and one just inside the true gap may be missed."]}, "run_times": {"this_property": ["Our DFT code, r²SCAN single point (40 atoms, 24 k-points): 16 s on 16 vCPUs (AMD EPYC).", "Our DFT code, HSE06 single point with band energies (40 atoms, 2×2×2 k-mesh, bands at 2 k-points): 5.1 min on 16 vCPUs (AMD EPYC).", "Our DFT code, r²SCAN single point with band energies (40 atoms, 32 k-points, bands at 4 k-points): 25 s on 16 vCPUs (AMD EPYC).", "Our DFT code, r²SCAN DFPT Γ-point phonons, permittivity and Born charges with their ground state (40 atoms, 24 k-points, further k-points of its own for the field's response): 5.0 min on 16 vCPUs (AMD EPYC).", "pydefect, finite-size charge corrections, 18 runs: 2 to 4 s each on 4 vCPUs, summing to 45 s.", "Its runs, timed or not, include those on the perfect crystal, and the semilocal search for the defect's structures."]}}